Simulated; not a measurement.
{"formula": "Fe2NiB2", "space_group": "P4/mbm", "property": "magnetocrystalline anisotropy and orbital moments", "method": {"name": "r²SCAN with spin–orbit coupling, in the projected form, by second variation, summed by tetrahedra, without the spins' canting", "program": "dft", "known_error": "On 20 ferromagnetic metals in our tests, given their measured structures and orders, it had the measured easy direction for 16 and the anisotropy constant within a factor of two for 10, but another order can reverse its sign. r²SCAN has no unique form for spins that can tilt. On 60 random magnets with small cells, in the DFT code but with smearing, older PAW data and coarser k-meshes, the spin–orbit part in its multicollinear form, which we trust less, differed from the projected form's by a median of 21%, and had the other sign for 6."}, "notes": ["The anisotropy is for 0 K, and includes the dipolar energy. We haven't tested the orbital moments against measurements.", "The remaining notes are on the crystal's structure and ground state.", "r²SCAN puts the magnetic metals Cr, Fe and Co too low in energy beside many of their compounds, so one that has been made can seem unstable, most of all where that element is among its competing phases.", "r²SCAN can give a metal moments that are too large, or that the real one lacks, and can choose the wrong order."], "structure": {"cell": {"a": 5.38, "c": 2.972}, "sites": [["Fe", "4g", 0.1738, 0.6738, 0], ["Ni", "2b", 0, 0, 0.5], ["B", "4h", 0.3824, 0.8824, 0.5]], "relaxed_in": "r²SCAN", "starting_structure": "a calculated one from the Alexandria database"}, "values": {"anisotropy_constant_MJ_per_m3": -0.55, "anisotropy_energy_meV_per_magnetic_atom": -0.049, "easy_plane_at_right_angles_to": "c", "direction_is_clear_of_the_k_point_error": true, "field_that_turns_it_out_of_the_plane_T": 1.0, "spin_magnetisation_T": 1.34, "orbital_moments_μB": {"spins along c": {"Fe": 0.043, "Ni": 0.028, "B": -0.001}, "spins along a": {"Fe": 0.033, "Ni": 0.033, "B": -0.002}}}, "ground_state": {"method": "r²SCAN", "program": "dft", "energy_above_hull_meV_per_atom": 40, "magnetic_order": "ferromagnetic"}, "notes_on_the_results": {"notes": ["Spin–orbit coupling is added to the collinear state by second variation. In r²SCAN the spin moments within atomic spheres are Fe 2.30, Ni 0.56, B −0.05 μB. The magnetic atoms are taken to be those of Fe and Ni.", "The spins lie in the plane at right angles to c. Along c they cost 0.049 meV per magnetic atom more, so K = −0.55 MJ/m³, to within about 0.02 from the k-points and how they are summed.", "In meV per magnetic atom, the energy along a less that along c is made of −0.0378 from spin–orbit coupling in second variation with smearing, −0.0044 from removing the smearing and −0.0071 from the dipolar fields between the atoms (without a sample's shape). Half the change in each element's spin–orbit energy is Fe −0.0601, Ni +0.0209, B −0.0005. That splits what two elements cause together equally between them, and would add up to the first part if second order were exact.", "Orbital moments are means over a site's atoms, projected on orthogonalised (Löwdin) atomic orbitals, in second variation, and positive where parallel to the atom's spin.", "As a magnet it has no easy axis, and so no magnetic hardness.", "The dipolar part is summed over the spin density of the run without spin–orbit coupling. It leaves out each atom's field on itself, taking an atom to be all the points that lie nearest to it.", "In its projected form, r²SCAN sees the spin density only along the direction that is being tested, so a tilt of the spins away from that direction has no exchange field. Symmetry lets the spins cant when they lie along some of these directions. The projected form leaves out the energy of that canting, which can exceed the whole anisotropy, and reverse its sign.", "The finest k-mesh has 5,096 points. The directions' energies are summed on it by tetrahedra, which have no smearing but converge more slowly with the k-mesh. The density, the spin and orbital moments and the elements' shares have a Gaussian smearing of 0.1 eV. The PAW data and the cutoff, of 561 eV, are the defaults of the DFT code."]}, "run_times": {"this_property": ["r²SCAN single point (10 atoms, 637 k-points, spin-polarised): 21 s on 4 vCPUs (Intel Xeon).", "NumPy and SciPy, dipolar sum over the spin density: 5 s on 4 vCPUs (Intel Xeon).", "r²SCAN single point with force-theorem magnetic anisotropy, continued from the converged state (10 atoms, 637 k-points, 5,096-point k-mesh for the non-self-consistent bands, spin-polarised): 4.3 min on 4 vCPUs (Intel Xeon).", "Together these used 19 vCPU-minutes."]}}